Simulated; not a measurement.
{"formula": "Cs3RbNp2Se6", "space_group": "C2/m", "property": "band gap", "method": {"name": "HSE06, without phonons or spin–orbit coupling", "program": "dft", "known_error": "We have no test on such magnets, and in our tests on four magnetic dioxides of actinides HSE06 missed the measured gap by 0.3 eV on average."}, "notes": ["Whether the gap is direct is judged in the zone of the magnetic cell, which is twice as large as the crystal's primitive cell and folds its bands.", "Spin–orbit coupling, which is left out, splits a partly filled f shell, and may change this gap markedly.", "The remaining notes are on the crystal's structure and ground state.", "A partly filled 5f shell has several states in r²SCAN, and a calculation can end in one that is up to 0.1 eV per atom above the lowest, with another gap and another ranking of the magnetic orders.", "The ground state's moments on neptunium are the spins alone, without the orbital moments that spin–orbit coupling brings. The real moments on neptunium, and their order, may be quite different, or they may vanish.", "r²SCAN puts the filled 5f levels of neptunium too high and the empty ones too low, so the real gap may be much wider than r²SCAN's.", "r²SCAN+rVV10 can choose the wrong magnetic order, or give one to a crystal that really has none."], "caution": "The crystal's structure or ground state is in some doubt; see the notes after the results.", "structure": {"cell": {"a": 20.761, "b": 4.354, "c": 9.844, "beta": 107.82}, "sites": [["Cs", "2a", 0, 0, 0], ["Cs", "4i", 0.3491, 0, 0.6683], ["Rb", "2c", 0, 0, 0.5], ["Np", "4i", 0.3279, 0, 0.1638], ["Se", "4i", 0.1761, 0, 0.6478], ["Se", "4i", 0.1819, 0, 0.044], ["Se", "4i", 0.4629, 0, 0.2345]], "relaxed_in": "r²SCAN+rVV10", "starting_structure": "a calculated one from the Alexandria database"}, "values": {"band_gap_eV": 1.75, "gap_type": "direct", "least_direct_gap_eV": 1.75, "band_gap_with_spin_orbit_eV": null}, "ground_state": {"method": "r²SCAN+rVV10", "program": "dft", "energy_above_hull_meV_per_atom": 7, "band_gap_eV": 0.9, "band_gap_with_spin_orbit_eV": 0.75, "magnetic_order": "antiferromagnetic"}, "notes_on_the_results": {"notes": ["HSE06 with spin–orbit coupling isn't set up here for magnets. The change that the coupling makes in r²SCAN+rVV10 would leave a gap of 1.60 eV, but what it does to this partly filled shell there needn't hold in HSE06.", "The remaining notes are on the crystal's structure and ground state.", "The ground state's band edges weren't searched for again with spin–orbit coupling, so its gap with that may be too wide."]}, "run_times": {"this_property": ["HSE06 single point with band energies, with its SCF unconverged (24 atoms, 8 k-points, bands at 5 k-points, spin-polarised): 6.4 min on 32 vCPUs (Intel Xeon).", "HSE06 single point with band energies, 2 runs (24 atoms, 8 k-points, bands at 5 k-points, spin-polarised): 35 to 71 min each on 32 vCPUs (Intel Xeon).", "PBEsol+U single point, 2 runs (24 atoms, 6 k-points, spin-polarised): 65 s to 13 min each on 4 vCPUs (Intel Xeon).", "PBEsol+U search for the lowest filling of the orbitals (24 atoms, 6 k-points, spin-polarised, light settings): 22 min on 4 vCPUs (Intel Xeon).", "Together these used 62 vCPU-hours."]}}